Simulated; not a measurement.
{"material": "amorphous HfO₂", "defect": "holes trapped by the film itself, singly and as a closed-shell pair", "method": "These results are calculated by density functional theory, in the hybrid HSE06 unless a key names another functional. The film is modelled by 6 periodic cells, with no surface, which were chosen from 12 for a low energy and a wide gap. First the learned potential PET-MAD-S 1.6 quenched them from the melt at about 70 K/ps, with springs to keep hot anions from pairing. r²SCAN then aged each by keeping whichever of over 100 local disturbances lowered it, and r²SCAN+rVV10 relaxed it to zero stress. Plain r²SCAN then relaxed its atoms once more. Each site is one cell, with the deepest trap that was found in it at each charge. A pair can lie elsewhere than a single carrier, or switch several bonds, so U needn't be one trap's. Our plane-wave PAW DFT code relaxed each charge at fixed volume and spin, first in r²SCAN (500 eV) from distorted starts and from the neighbouring charges' structures, and then in HSE06 (450 eV) from the best of those, at Γ. Spin–orbit coupling and zero-point motion are left out. Charged cells have Kumagai and Oba's correction, and vertical levels that of Gake et al., both in our own code, with the film's dielectric constants from perturbation theory in r²SCAN, at Γ in one to three of its cells.", "known_error": "In our tests, mostly on vacancies, H and main-group guests in oxides and nitrides, a site's thermodynamic level in HSE06 moved by 0.05 eV in VASP at the same structures (root mean square), by 0.2 in a cell four times as large, and by 0.2 with 60% more starts, which moved a mean of six sites by 0.1. Most hardly moved, and a few by 1 eV or more. Those starts moved HSE06's vertical levels by 0.4 eV, and formation energies in both HSE06 and r²SCAN by 0.2, apart from two sites in Si₃N₄. Where we compared them, HSE06's gaps of such cells lay from about 1.5 eV under measured ones (SiO₂ and AlN) to about 1 over (Nb₂O₅), so whether a level near an edge is in a real film's gap isn't settled.", "check_against_measurements": "In HSE06, eleven vertical levels in amorphous oxides were 0.9 eV from measured absorption, photoemission and detrapping energies (root mean square), which misses our bar of 0.6, though an absorption also has the attraction that these leave out. The error in a change was 1.2 eV, against 2.1 for predicting none. HSE06's thermodynamic levels in two silicate glasses failed against redox potentials in melts: under 80% of pairs were in order, and changes were worse than predicting none. A melt compensates each charge and these cells don't, and the errors follow the defect's charge, by about 1 eV for each unit.", "definitions": "A level is the Fermi level at which two relaxed charges are equal in energy, whatever barrier lies between them. A vertical level keeps the atoms of its first charge, and has no attraction between electron and hole. Each method's edges are its own highest filled and lowest empty levels of the same cell with nothing added. They can be tail states, and they and the film's own traps can lie on the miscoordinated atoms that a fast quench leaves. U is the level at which a charge gains an electron less that at which it loses one. A carrier counts as spread if under about half of it lies in a sphere of 15 atoms' volume. So small a cell can't hold a shallow, hydrogen-like state. A state with no unpaired electron is spin-restricted. Each method has its own state of each charge, which is the lowest that it found, except that one with a spread carrier has to be 0.7 eV lower to count. Charges that weren't tried can be lower, as the film itself can trap further carriers. A bond is any contact within 0.45 Å of the covalent radii's sum that no third atom bridges at over 80°. An atom's spin or share is that in its Voronoi cell.", "charges_tried": ["+2", "+1", "0"], "site": "2 of 6", "the_host_cells_atoms_by_number_of_bonds_in_r2scan": {"Hf": {"6": 9, "7": 20, "8": 6, "9": 1}, "O": {"2": 1, "3": 37, "4": 32, "5": 2}}, "structure_before_relaxing_made_from_the_r2scan_host": {"lattice_angstrom": [[10.716, 0.198, -0.135], [0.195, 10.856, 0.181], [-0.131, 0.181, 10.721]], "positions_angstrom": {"Hf1": [1.67, 3.96, 5.41], "Hf2": [6.84, 9.04, 3.73], "Hf3": [1.4, 0.49, 5.13], "Hf4": [10.37, 1.7, 2.47], "Hf5": [6.75, 5.89, 2.44], "Hf6": [5.94, 1.47, 8.75], "Hf7": [9.3, 11.17, 10.78], "Hf8": [10.06, 5.91, 7.61], "Hf9": [9.34, 3.9, 4.69], "Hf10": [2.89, 4.46, 9.14], "Hf11": [5.9, 4.32, 7.35], "Hf12": [5.94, 4.17, 10.67], "Hf13": [2.96, 1.64, 7.52], "Hf14": [10.06, 9.2, 4.92], "Hf15": [5.26, 6.97, 9.06], "Hf16": [3.14, 9.58, 9.57], "Hf17": [7.66, 6.71, 5.67], "Hf18": [6.6, 9.41, 0.5], "Hf19": [2.44, 4.19, 1.81], "Hf20": [4.82, 9.37, 6.46], "Hf21": [9.97, 4.2, 0.06], "Hf22": [1.61, 8.99, 2.24], "Hf23": [10.19, 6.52, 2.88], "Hf24": [7.77, 9.19, 8.01], "Hf25": [6.88, 1.93, 2.2], "Hf26": [0.23, 10.12, 8.13], "Hf27": [4.4, 6.13, 4.87], "Hf28": [4.11, 7.13, 1.28], "Hf29": [2.0, 7.46, 6.84], "Hf30": [1.72, 1.21, 0.14], "Hf31": [8.98, 7.84, 10.76], "Hf32": [9.47, 2.66, 7.6], "Hf33": [4.57, 2.64, 4.63], "Hf34": [1.31, 6.86, 10.36], "Hf35": [4.22, 10.75, 2.73], "Hf36": [7.54, 0.67, 5.51], "O37": [5.91, 6.32, 6.53], "O38": [1.08, 9.46, 6.24], "O39": [8.3, 10.36, 4.19], "O40": [10.89, 7.74, 1.1], "O41": [1.42, 5.94, 8.25], "O42": [3.9, 3.96, 0.49], "O43": [8.36, 4.91, 6.44], "O44": [4.77, 8.72, 10.52], "O45": [1.63, 2.27, 1.87], "O46": [2.92, 12.92, 5.52], "O47": [9.86, 4.17, 8.78], "O48": [5.77, 6.01, 0.48], "O49": [3.08, 4.05, 3.8], "O50": [10.38, 2.18, 0.23], "O51": [2.34, 2.45, 9.4], "O52": [8.77, 2.79, 3.06], "O53": [10.02, 6.48, 9.68], "O54": [5.26, 10.09, 4.49], "O55": [4.22, 5.5, 7.98], "O56": [8.57, 6.46, 1.55], "O57": [6.48, 1.84, 4.32], "O58": [3.57, 8.38, 7.98], "O59": [6.67, 10.97, 7.29], "O60": [7.33, 10.84, 9.79], "O61": [0.13, 5.08, 4.43], "O62": [7.0, 8.8, 5.87], "O63": [0.42, 2.4, 4.34], "O64": [8.83, 2.14, 5.75], "O65": [1.35, 4.74, 10.56], "O66": [10.68, 10.97, 4.02], "O67": [6.36, 8.0, 1.96], "O68": [7.37, 2.75, 7.96], "O69": [8.59, 9.35, 1.06], "O70": [3.64, 8.67, 2.54], "O71": [2.53, 3.62, 7.25], "O72": [4.54, 1.8, 2.78], "O73": [8.55, 0.98, 1.52], "O74": [10.65, 4.05, 6.44], "O75": [2.51, 5.83, 5.66], "O76": [3.22, 0.0, 0.67], "O77": [6.55, 5.36, 8.98], "O78": [4.63, 5.95, 2.85], "O79": [8.79, 7.82, 4.11], "O80": [1.26, 8.44, 8.75], "O81": [4.18, 0.38, 8.78], "O82": [0.54, 10.55, 1.32], "O83": [3.32, 10.74, 6.54], "O84": [2.19, -0.24, 3.37], "O85": [8.21, 5.38, 3.88], "O86": [5.37, 4.34, 5.25], "O87": [2.31, 6.24, 1.68], "O88": [6.34, 3.89, 2.11], "O89": [6.27, 7.04, 4.18], "O90": [4.9, 2.24, 6.76], "O91": [5.87, 8.63, 8.04], "O92": [10.81, 4.87, 1.8], "O93": [6.27, 1.91, 0.17], "O94": [0.72, 1.14, 7.0], "O95": [8.09, 4.01, 0.23], "O96": [6.27, 10.57, 2.16], "O97": [10.72, 7.36, 6.23], "O98": [2.37, 8.43, 0.4], "O99": [3.75, 7.97, 5.53], "O100": [9.25, 10.14, 6.7], "O101": [8.51, 7.34, 7.49], "O102": [0.61, 8.02, 3.7], "O103": [9.55, 9.42, 9.36], "O104": [4.92, 3.32, 8.99], "O105": [7.22, 8.08, 9.89], "O106": [3.35, 6.57, 10.04], "O107": [1.63, 10.9, 9.43], "O108": [9.58, 1.03, 8.72]}}, "gap_in_hse06_ev": 5.43, "gap_in_r2scan_ev": 4.33, "levels": [{"charges": "+2/+1", "above_valence_edge_in_hse06_ev": 1.53, "below_conduction_edge_in_hse06_ev": 3.91, "above_valence_edge_in_r2scan_ev": 0.53}, {"charges": "+1/0", "above_valence_edge_in_hse06_ev": 0.83, "below_conduction_edge_in_hse06_ev": 4.6, "above_valence_edge_in_r2scan_ev": 0.16}, {"charges": "+2/0", "above_valence_edge_in_hse06_ev": 1.18, "below_conduction_edge_in_hse06_ev": 4.25, "above_valence_edge_in_r2scan_ev": 0.35}], "vertical_levels": [{"from_charge": "+1", "to_charge": "0", "above_valence_edge_in_hse06_ev": 2.31, "below_conduction_edge_in_hse06_ev": 3.12}], "u_by_charge_in_hse06_ev": {"+1": -0.69}, "states_in_hse06": [{"charge": "+2", "unpaired_electrons": 0, "carriers": "bound", "lowest_of_the_charges_tried_at_fermi_levels": "below 1.18 eV", "correction_included_in_hse06_ev": 0.35, "new_bonds_between_anions": ["O77–O95 at 1.44 Å"], "trapped_pairs": [{"what": "two holes, in a new bond", "mainly_on": [{"atom": "O77", "bonds": "O at 1.44, Hf at 2.20, Hf at 2.29, Hf at 2.61 Å"}, {"atom": "O95", "bonds": "O at 1.44, Hf at 2.18, Hf at 2.20 Å"}]}], "unpaired_electrons_tried_in_either_method": [0], "starts": {"HSE06": 2, "r²SCAN": 12}, "largest_force_ev_per_angstrom": 0.026, "relaxed_positions_of_atoms_that_moved_over_0.15_angstrom": {"Hf11": [5.91, 4.13, 7.32], "Hf12": [5.62, 4.08, 10.69], "Hf13": [3.11, 1.7, 7.55], "Hf15": [5.26, 7.09, 9.18], "Hf19": [2.27, 4.19, 1.85], "Hf32": [9.61, 2.61, 7.56], "O37": [5.92, 6.17, 6.64], "O50": [10.28, 2.31, 0.26], "O55": [4.56, 5.33, 8.45], "O56": [8.61, 6.27, 1.45], "O71": [2.7, 3.7, 7.22], "O77": [6.89, 5.06, 9.18], "O88": [6.46, 3.88, 1.95], "O95": [7.85, 4.39, -0.47], "O104": [4.88, 3.07, 8.93]}}, {"charge": "+1", "unpaired_electrons": 1, "carriers": "bound", "correction_included_in_hse06_ev": 0.1, "atoms_with_most_spin": [{"atom": "O95", "spin": 0.82, "bonds": "Hf at 2.08, Hf at 2.16 Å"}], "other_minima": [{"uncorrected_energy_over_this_in_hse06_ev": 0.08, "unpaired_electrons": 1}, {"uncorrected_energy_over_this_in_hse06_ev": 0.27, "unpaired_electrons": 1}], "unpaired_electrons_tried_in_either_method": [1], "starts": {"HSE06": 6, "r²SCAN": 9}, "largest_force_ev_per_angstrom": 0.007, "relaxed_positions_of_atoms_that_moved_over_0.15_angstrom": {"Hf12": [5.78, 4.14, 10.67], "Hf21": [10.13, 4.22, 0.05], "O88": [6.47, 3.89, 2.01], "O95": [8.05, 4.19, 0.13]}}, {"charge": "0", "unpaired_electrons": 0, "lowest_of_the_charges_tried_at_fermi_levels": "above 1.18 eV", "unpaired_electrons_tried_in_either_method": [0], "starts": {"HSE06": 2, "r²SCAN": 4}, "largest_force_ev_per_angstrom": 0.005}]}